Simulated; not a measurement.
{"formula": "LaInTe2", "space_group": "R3m", "property": "band gap", "method": {"name": "HSE06, without phonons or spin–orbit coupling, but for the values that name the coupling", "program": "dft", "known_error": "In our tests on 27 semiconductors to which it gave under 1 eV, HSE06 missed the measured gap by 0.2 eV on average."}, "notes": ["HSE06's band edges were sought on its k-mesh, at points where the ground state's bands lie at or near their edges, and where its own levels pointed to a narrower gap. So a place that symmetry doesn't fix is usually taken from those bands, and is only rough.", "The change that spin–orbit coupling makes to the gap is from HSE06 made self-consistent with it.", "In our tests on 16 gaps under 4 eV, HSE06 with the coupling was 0.2 eV narrower than measured on average, and it can be 1 eV narrower in an ionic crystal.", "Coordinates of k are in the reciprocal axes of the conventional cell.", "The remaining notes are on the crystal's structure and ground state.", "The crystal lies 148 meV per atom above another structure of this formula, one from Alexandria in space group Amm2."], "values": {"band_gap_eV": 0.78, "gap_type": "indirect", "valence_top_at": "zone-boundary point k = (0, 0, 1.5)", "conduction_bottom_at": "zone-boundary point k = (0, 0.5, 1)", "least_direct_gap_eV": 1.86, "least_direct_gap_at": "near k = (0.04, 0.48, 1)", "band_gap_with_spin_orbit_eV": 0.7, "least_direct_gap_with_spin_orbit_eV": 1.75}, "structure": {"cell": {"a": 4.582, "c": 24.551}, "sites": [["La", "3a", 0, 0, 0], ["In", "3a", 0, 0, 0.1697], ["Te", "3a", 0, 0, 0.4072], ["Te", "3a", 0, 0, 0.5898]], "relaxed_in": "r²SCAN+rVV10", "starting_structure": "a calculated one from the Alexandria database"}, "ground_state": {"method": "r²SCAN+rVV10", "program": "dft", "energy_above_hull_meV_per_atom": 148, "band_gap_eV": 0.65, "band_gap_with_spin_orbit_eV": 0.59, "magnetic_order": "none"}, "run_times": {"this_property": ["HSE06 single point with band energies, 2 runs (4 atoms): 12 s (32 k-points, bands at 1 k-point) and 20 s (108 k-points, bands at 3 k-points) on 16 vCPUs (AMD EPYC).", "HSE06+SOC single point with band energies (4 atoms, 32 k-points, bands at 1 k-point): 41 s on 16 vCPUs (AMD EPYC).", "Together these used 19 vCPU-minutes."]}}